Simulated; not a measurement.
{"formula": "InGaN2", "space_group": "Pmc2_1", "property": "relaxed structure and formation energy", "method": {"name": "r²SCAN", "program": "dft", "known_error": "On compounds other than oxides and halides in our tests, it missed measured formation enthalpies by 0.06 eV per atom and volumes by 1.6% on average. Its competing phases and elements may have used one too. Put on one zero, their energies agreed within 0.13 meV per atom in nine of ten, but about one magnetic run in fifty ended in another state."}, "notes": ["A learned potential took the relaxation's first steps, and DFT finished it. No distortion of lower symmetry was looked for, except any that an order of spins or orbitals brings, so the crystal may be unstable against one.", "The hull is built from a list of measured and predicted phases of these elements, in the same method. Most of those were relaxed by a learned potential and then loosely by DFT, which in a few left the potential's cell as it was.", "A label such as N1 counts that element's sites, in the structure's order.", "The formation energy is relative to tetragonal In, α-Ga and N₂ molecules."], "structure": {"cell": {"a": 3.344, "b": 5.855, "c": 5.452}, "sites": [["In", "2a", 0, 0.1736, 0], ["Ga", "2b", 0.5, 0.3394, 0.499], ["N", "2a", 0, 0.1838, 0.6014], ["N", "2b", 0.5, 0.3573, 0.1423]], "relaxed_in": "r²SCAN", "before_relaxation": {"source": "an ordered model of a disordered alloy, made by putting other elements into a structure from the Materials Project or the Crystallography Open Database and relaxing it with the learned potential PET-OMat", "space_group": "Pmc2_1", "cell": {"a": 3.38, "b": 5.916, "c": 5.515}, "sites": [["In", "2a", 0, 0.1717, 0], ["Ga", "2b", 0.5, 0.3401, 0.4984], ["N", "2a", 0, 0.1847, 0.602], ["N", "2b", 0.5, 0.3557, 0.1415]]}}, "values": {"formation_energy_eV_per_atom": -0.344, "energy_above_hull_meV_per_atom": 33, "cohesive_energy_eV_per_atom": 4.05, "band_gap_eV": 0.85, "gap_is_direct": true, "least_direct_gap_eV": 0.85, "density_g_per_cm3": 6.61, "volume_Å3_per_atom": 13.34, "magnetic_order": "none", "dimensions_of_bonding": 3, "is_polar": true, "nearest_neighbours_Å": {"Ga–N": 1.94, "In–N": 2.13}, "neighbours": {"In": "4 N (2 at 2.13, 1 at 2.16 and 1 at 2.17 Å) [InN₄ tetrahedron, angles 103 to 113°]", "Ga": "4 N (1 at 1.94, 1 at 1.95 and 2 at 1.98 Å) [GaN₄ tetrahedron, angles 108 to 115°]", "N1": "2 Ga at 1.98 Å and 2 In at 2.16 and 2.17 Å", "N2": "2 Ga at 1.94 and 1.95 Å and 2 In at 2.13 Å"}, "shortest_distances_of_other_pairs_Å": {"In–Ga": 3.31, "Ga–Ga": 3.31, "In–In": 3.34}, "lowest_mixture_of_other_formulas": [{"formula": "GaN", "space_group": "P6_3mc", "share_of_atoms": 0.5, "formation_energy_eV_per_atom": -0.653, "structure_is_from": "the Materials Project"}, {"formula": "InN", "space_group": "P6_3mc", "share_of_atoms": 0.5, "formation_energy_eV_per_atom": -0.1, "structure_is_from": "the Materials Project"}], "energy_above_that_mixture_meV_per_atom": 33}, "measured": ["Measured on In0.5Ga0.5N (alloy, wurtzite, P63mc): band gap 1.75 eV (film, 295 K, optical absorption)."], "notes_on_the_results": {"notes": ["Through its 4 N, In shares corners with 4 In (In–N–In 103°) and 8 Ga. Through its 4 N, Ga shares corners with 8 In and 4 Ga (Ga–N–Ga 115 to 117°).", "Another structure of this formula, one built by analogy in space group P-4m2, lies 30 meV per atom above the crystal.", "No moments survive from a start with parallel spins.", "The band gap is direct, at Γ.", "At its size, the gap in r²SCAN is typically 20 to 40% too narrow, by our tests, and can be under half the real one."]}, "run_times": {"relaxation_and_ground_state": ["The learned potential PET-MAD, first guess at the structure, which DFT may not use (8 atoms): 13 s on 4 vCPUs (AMD EPYC).", "r²SCAN single point, 2 runs (8 atoms): 6 s (90 k-points, spin-polarised) and 7 s (360 k-points) on 4 vCPUs (AMD EPYC).", "r²SCAN relaxation (8 atoms, 168 k-points, 4 steps): 6 s on 4 vCPUs (AMD EPYC).", "r²SCAN single point with band energies, 4 runs (8 atoms, 224 k-points): from 5 s (bands at 8 k-points) to 10 s (bands at 219 k-points) on 4 vCPUs (AMD EPYC), summing to 26 s.", "Together these used 3.9 vCPU-minutes."]}}